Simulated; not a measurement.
{"property": "core-level binding energies and their shifts (XPS)", "surface": "bare Si(100), with buckled dimers (p(2×2))", "species": "HBr (hydrogen bromide), after a reaction on the surface. It is split into Br (bonded to the surface's Si) and H (bonded to the surface's Si). Within the adsorbate 1 Br–H bond opened.", "structure_from": "r²SCAN+rVV10 in our DFT code relaxed it, after a search with a learned potential. That search was for the whole adsorbate and met this product on the way, so other products may lie lower, and the barrier to it wasn't calculated. In that functional it lies at -3.00 eV from the clean slab and the free adsorbate.", "series": ["Core levels of the products of the adsorption of the hydrides of Ge, As, Se and Br on bare Si(100), with buckled dimers (p(2×2)), changing the element", "Core levels of the products of the adsorption of the hydrogen halides on bare Si(100), with buckled dimers (p(2×2)), changing the halogen", "Core levels of the products of the adsorption of HBr on the bare (100) faces of group IV, changing the crystal", "Core levels of the products of the adsorption of HBr on Si(100), changing how the surface is ended"], "slab": "The slab was cut from the bulk crystal, with 7 atomic layers and an H-capped back. The lowest 2 layers and their H are held. Here its cell has 56 Si, 17 H and Br in all, on 1.18 nm², which makes 0.85 of the added species per nm². The p(2×2) buckling stands in for the real face's closely related c(4×2).", "definition": "A binding energy is the energy that takes one electron out of that atom's core shell, with the other electrons relaxed and the nuclei held, as in the main line of an X-ray photoelectron spectrum (XPS). It counts from the clean face's vacuum level, with the substrate's own lines held where they are on the clean face, as spectra are aligned in practice. A measured spectrum counts from the sample's Fermi level, and so lies several eV lower, so it's the distances between the lines here, the substrate's included, that compare with one. A shift is this line less the other, so that a positive one is a higher binding energy. Its initial-state part is the change in the depth of the shell's Kohn–Sham level without a hole, and its final-state part is the rest, which is negative where the hole is better screened. Satellites, multiplets and vibrations are left out.", "method": "Plane-wave PAW DFT in VASP 6.6.1, in r²SCAN, HSE06 and PBEsol, all on that one structure, with a cutoff of 450 eV, real-space projectors, Gaussian smearing of 0.05 eV, a shifted 2×2 mesh, and the Coulomb kernel cut off across the vacuum. The PAW files are Si_GW, H and Br_GW. Each energy is the difference of two self-consistent total energies, with and without the hole (ΔSCF). The hole is spherical and has no spin, and the rest of the core is frozen. The runs have no spin. The electron leaves the slab. Our own classical correction turns the thin slab, with a hole in every cell, into a thick solid with one hole. It treats the hole as a charge in a layered dielectric (after Komsa and Pasquarello, Phys. Rev. Lett. 110, 095505, 2013), whose permittivity is the slab's own answer to a field in r²SCAN. With a hole the bands' fillings are held, with few or no empty bands, so VASP's warnings of too few bands and of their order are expected. The energy is minimised until a step gains under 3 meV, or for at most 16 steps (twice, if those still gain over 30), in PBEsol from the ground state's orbitals, and then in each other functional from the last one's. That aims at the state which grows out of the ground state, though where the hole pulls an empty level down, electrons can drift into it. HSE06 took one point of that mesh, plus r²SCAN's change from there to the whole mesh. Charges are Bader's, from critic2, and count the hole's own. They're only a rough guide to a shift, since a hole makes its atom's basin swell, and the border between two atoms of one element moves easily. So a species' gain of Bader electrons overstates what the hole draws from the slab, most of all where its atom is bonded to the surface. A bond here is a distance within about 0.4 Å of the sum of two covalent radii.", "scale": "The calculation gives only differences, so each functional is made to match one measured line of each element, which no shift depends on: Br 3d5/2 at 77.36 eV in HBr gas (as given by Beach, 1985); Si 2p3/2 at 107.1 eV in SiH4 gas (our estimate from the 107.3 eV that Ozaki et al., 2016 give for Si 2p, which we take for the doublet's centre).", "known_errors": "Our lab check was on bare and ended faces of Si, Ge, diamond and SiC, small organic molecules on Si and Ge, and bare III–V faces. r²SCAN missed 31 measured shifts between two lines of one element in one sample by 0.12 eV on average, or 25% of their mean size (HSE06 by 0.12 eV and PBEsol by 0.14 eV), and by 0.6 at most, and had the right sign in 24 of the 25 of 0.2 eV or more. It missed 6 distances between lines of unlike elements by 0.17 eV on average, or 0.06% (HSE06 by 0.16 eV and PBEsol by 0.24 eV), and by 0.3 at most. In a change of those from one species or surface to another it missed by 0.23 eV, or 25% of the changes' mean size. That met our own marks. It had no case like this one, with such a species on this sort of substrate, so these values' errors may be larger. On the molecules by which we chose the PAW files, r²SCAN's shifts differed on average from those of all-electron PySCF, whose whole core relaxes, by 0.08 eV for Br (3%; 4 molecules; 0.01 eV in the final-state part alone) and 0.18 eV for Si (7%; 6 molecules; 0.11 eV in the final-state part alone). In tests on a few insulators and semiconductors, a line moved by 0.03 eV on average and 0.16 at most with the holes twice as far apart, at the same coverage (21 holes, in PBEsol); by 0.03 eV on average and 0.10 at most with a thicker slab (9 holes, in PBEsol); by 0.01 eV on average and 0.08 at most with a finer k-mesh (15 holes, in PBEsol); by 0.03 eV on average and 0.13 at most with a cutoff of 600 eV and exact projectors (9 holes, in r²SCAN). No shift of a surface species from a free molecule was checked against measurements, and such a one also has the error of the face's vacuum level. The lines are for this coverage, and include the field of the species in the other cells. In three PBEsol tests outside metals, a quarter of the coverage moved a line by 0.14 to 0.37 eV, or 14 to 27% of the species' change to the vacuum level. A line also depends on its structure: bonds 0.02 Å shorter moved one molecule's Hf 4f by 0.22 eV.", "substrate": {"about": "Its own lines are of a hole on one atom near the clean slab's middle, which is only 4 Å under its outermost atoms, moved by their initial-state shifts to the mean of that element's atoms there.", "binding_energy_eV": {"Si 2p3/2": {"r²SCAN": 104.24, "HSE06": 104.29, "PBEsol": 104.34}}, "standard_deviation_of_those_atoms'_levels_in_r²SCAN_eV": {"Si": 0.17}, "electronic_permittivity_in_the_slab's_middle_in_r²SCAN": 12.6, "change_of_the_vacuum_level_from_the_clean_face's_in_r²SCAN_eV": 0.06}, "lines": [{"line": "Br 3d5/2", "atom": "Br1", "which_is": "Br, bonded to Si of the surface", "atoms_like_it_with_itself": 1, "bond_lengths_ang": {"surface Si": [2.25]}, "height_over_the_clean_face's_outermost_heavy_atom_ang": 1.8, "binding_energy_eV": {"r²SCAN": 74.17, "HSE06": 74.13, "PBEsol": 74.14}, "shifts": [{"from": "free HBr's Br bonded to H", "eV": {"r²SCAN": -3.19, "HSE06": -3.23, "PBEsol": -3.22}, "initial-state_part_in_r²SCAN_eV": -0.22, "final-state_part_in_r²SCAN_eV": -2.97}], "in_r²SCAN": {"bader_charge_without_and_with_the_hole_e": [-0.68, 0.03], "species'_gain_of_bader_electrons_with_the_hole": 0.29, "correction_for_the_hole's_images_already_included_eV": 2.59}}, {"line": "Si 2p3/2", "atom": "Si2", "which_is": "surface Si bonded to 3 Si, and to Br of the species", "atoms_like_it_with_itself": 1, "bond_lengths_ang": {"Si": [2.36, 2.36, 2.41], "species Br": [2.25]}, "height_over_the_clean_face's_outermost_heavy_atom_ang": -0.3, "binding_energy_eV": {"r²SCAN": 104.97, "HSE06": 105.03, "PBEsol": 105.01}, "shifts": [{"from": "the substrate's own line", "eV": {"r²SCAN": 0.72, "HSE06": 0.74, "PBEsol": 0.67}, "initial-state_part_in_r²SCAN_eV": 0.54, "final-state_part_in_r²SCAN_eV": 0.18}], "in_r²SCAN": {"bader_charge_without_and_with_the_hole_e": [0.57, -0.73], "correction_for_the_hole's_images_already_included_eV": 2.33}}, {"line": "Si 2p3/2", "atom": "Si3", "which_is": "surface Si bonded to H and 3 Si", "atoms_like_it_with_itself": 1, "bond_lengths_ang": {"H": [1.49], "Si": [2.36, 2.36, 2.41]}, "height_over_the_clean_face's_outermost_heavy_atom_ang": -0.2, "binding_energy_eV": {"r²SCAN": 104.59, "HSE06": 104.65, "PBEsol": 104.63}, "shifts": [{"from": "the substrate's own line", "eV": {"r²SCAN": 0.35, "HSE06": 0.36, "PBEsol": 0.29}, "initial-state_part_in_r²SCAN_eV": 0.12, "final-state_part_in_r²SCAN_eV": 0.23}], "in_r²SCAN": {"bader_charge_without_and_with_the_hole_e": [0.74, -0.68], "correction_for_the_hole's_images_already_included_eV": 2.32}}], "agreement_of_the_functionals": {"shifts_whose_sign_they_agree_on": 3, "shifts_whose_sign_they_disagree_on": 0, "their_mean_span": "0.06 eV, or 4% of the shifts' mean size"}, "clean_face's_top_atoms'_binding_energies_in_r²SCAN_eV": ["Si bonded to 3 Si, 0.0 Å deep: 103.74", "Si bonded to 4 Si, 1.5 Å deep: 104.27", "Si bonded to 3 Si, 0.7 Å deep: 104.46"], "structure": {"about": "In Å, with z along the outward normal. The atoms with lines are numbered, and the rest of the species and the slab's nearest atoms follow.", "cell_ang": [[10.872, 0.0, 0.0], [0.0, 10.872, 0.0], [0.0, 0.0, 21.0]], "atoms": ["Br1 0.00 0.00 0.00", "Si2 0.58 -0.58 -2.09", "Si3 2.28 -2.29 -2.02", "H 2.66 -2.66 -0.63", "Si 1.61 1.20 -3.24", "Si 1.43 -4.10 -3.27", "Si 4.10 -1.43 -3.27", "Si -1.20 -1.61 -3.24", "Si 0.11 -2.81 -4.77", "Si 2.81 -0.11 -4.77"]}, "run_times": ["the ground state of a slab in VASP, in PBEsol and then r²SCAN, with its answer to a field (74 atoms): 1,064 s on 16 vCPUs (Intel Xeon).", "the ground state of a slab in VASP, in PBEsol and then r²SCAN and then HSE06 (74 atoms): 525 s on 16 vCPUs (AMD EPYC).", "a core hole of a slab in VASP, in PBEsol and then r²SCAN, 3 runs (74 atoms): 153 to 273 s each on 16 vCPUs (AMD EPYC, Intel Xeon).", "a core hole of a slab in VASP, in PBEsol and then r²SCAN and then HSE06, 3 runs (74 atoms): 235 to 270 s each on 16 vCPUs (AMD EPYC, Intel Xeon)."]}